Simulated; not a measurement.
{"formula": "CaAl12Si4O27", "space_group": "P-3", "property": "Seebeck coefficient against doping and temperature", "of": {"carriers": "electrons"}, "method": {"name": "Boltzmann equation at a constant relaxation time, on HSE06's bands with spin–orbit coupling, as our own script fitted them to its levels and r²SCAN's", "program": "The DFT code and BoltzTraP2 26.3.1", "known_error": "In our only tests with gaps over 1 eV in r²SCAN, on three oxides and TiCoSb, whose gaps reach 2.2 eV, it fell short of all 14 measured coefficients, typically by a third. Our checks add no k-points between the lines that a note describes, so a value can occasionally be off by several times what they show, above all where many bands cross near an edge, as in a supercell."}, "notes": ["Each mass is that of one parabolic band with as many electrons and the same conductivity or Seebeck coefficient.", "The values without an axis are for grains of all orientations side by side.", "While one sign of carrier conducts, the coefficient depends on how the relaxation time changes with energy, and not on its length. The second set of values has scattering in proportion to the density of states, which in doped crystals missed measurements by more, nearly always falling short, and sometimes had the wrong sign.", "The highest power factor is sought among the dopings of 10¹⁷ to 10²¹ per cm³ that give the coefficient the carriers' own sign, and leave the Fermi level within 0.5 eV of the gap.", "Doping only moves the Fermi level in the static crystal's bands, which is crude at 10²¹ per cm³. Phonon drag and polarons are left out, and whether the crystal can be so doped or so heated isn't calculated.", "The remaining notes are on the crystal's structure and ground state.", "The measured crystal that matches it was made under high pressure, and may be only metastable at normal pressure.", "The gap in r²SCAN is typically 20 to 30% too narrow, by our tests."], "caution": "Some of these results are doubtful; see the notes after them.", "structure": {"cell": {"a": 7.232, "c": 8.61}, "sites": [["Ca", "1a", 0, 0, 0], ["Al", "6g", 0.0501, 0.2568, 0.3535], ["Al", "6g", 0.0859, 0.4532, 0.8652], ["Si", "2d", "1/3", "2/3", 0.1413], ["Si", "2d", "1/3", "2/3", 0.5535], ["O", "1b", 0, 0, 0.5], ["O", "2d", "1/3", "2/3", 0.7507], ["O", "6g", 0.045, 0.2252, 0.7587], ["O", "6g", 0.1039, 0.4918, 0.2383], ["O", "6g", 0.1551, 0.6984, 0.0008], ["O", "6g", 0.1648, 0.744, 0.5079]], "relaxed_in": "r²SCAN", "starting_structure": "a measured one from the Crystallography Open Database"}, "values": {"net_doping_per_cm3": [1e+18, 1e+19, 1e+20, 1e+21], "seebeck_coefficient_microvolt_per_K": {"300 K": [-380, -194, -64, null], "600 K": [-478, -284, -117, null], "900 K": [-533, -337, -155, null]}, "seebeck_coefficient_with_scattering_by_density_of_states_microvolt_per_K": {"300 K": [-328, -148, -45, null], "600 K": [-426, -235, -87, null], "900 K": [-484, -290, -120, null]}, "seebeck_coefficient_by_axis_microvolt_per_K": {"a": {"300 K": [-378, -193, -67, null], "600 K": [-479, -286, -120, null], "900 K": [-536, -340, -158, null]}, "c": {"300 K": [-384, -197, -59, null], "600 K": [-475, -280, -109, null], "900 K": [-527, -330, -148, null]}}, "conductivity_over_relaxation_time_1e18_per_ohm_m_s": {"300 K": [0.065, 0.63, 6.1, null], "600 K": [0.062, 0.62, 6.1, null], "900 K": [0.062, 0.62, 6.1, null]}, "conductivity_over_relaxation_time_by_axis_1e18_per_ohm_m_s": {"a": {"300 K": [0.067, 0.65, 6.3, null], "600 K": [0.064, 0.64, 6.4, null], "900 K": [0.064, 0.64, 6.5, null]}, "c": {"300 K": [0.06, 0.6, 5.7, null], "600 K": [0.058, 0.58, 5.5, null], "900 K": [0.057, 0.56, 5.4, null]}}, "fermi_level_above_the_conduction_band_bottom_eV": {"300 K": [-0.05, 0.02, 0.17, null], "600 K": [-0.15, -0.03, 0.16, null], "900 K": [-0.28, -0.1, 0.14, null]}, "conductivity_mass_in_electron_masses": {"300 K": [0.43, 0.44, 0.46, null], "600 K": [0.45, 0.46, 0.46, null], "900 K": [0.46, 0.46, 0.46, null]}, "seebeck_mass_in_electron_masses": {"300 K": [0.41, 0.42, 0.47, null], "600 K": [0.44, 0.45, 0.47, null], "900 K": [0.45, 0.46, 0.46, null]}, "highest_power_factor_over_relaxation_time_1e10_W_per_m_K2_s": {"300 K": 2.7, "600 K": 8.4, "900 K": 15}, "doping_at_that_power_factor_per_cm3": {"300 K": 3e+19, "600 K": 1e+20, "900 K": 1e+20}, "seebeck_coefficient_at_that_power_factor_microvolt_per_K": {"300 K": -116, "600 K": -119, "900 K": -136}, "gap_of_these_bands_eV": 7.51}, "ground_state": {"method": "r²SCAN", "program": "dft", "energy_above_hull_meV_per_atom": 27, "magnetic_order": "none"}, "notes_on_the_results": {"notes": ["The bands are r²SCAN's, corrected by a fit to HSE06's own levels at 34 k-points. Near the edges the fit misses a point that is left out of it by about 7 meV, on average.", "The bands have a gap of 7.51 eV.", "Within 0.3 eV of their bottom, the conduction bands have minima at Γ (one valley).", "The sums count the calculated bands' states within 1.2 eV of the band edges, with BoltzTraP2's limit on the Fermi function's argument (fd._FD_XMAX) set to 60. For the second set, our script finds the mean squared velocity at each energy in bins of 0.005 meV, on up to eight randomly shifted k-meshes.", "BoltzTraP2 interpolated the bands from 111 k-points that symmetry leaves distinct, and misses further points near the edges by about 5 meV. The crystal's lattice planes lie up to 8.6 Å apart, so each k-point near a band edge was put on a line of 20 across the zone, at right angles to those planes. As a check, the sums were repeated with lines of half as many, and with a Fourier series that is smoother from one line to the next, each time with other random shifts. That changes the given tables of Seebeck coefficients and conductivities by 1% or less, with a coefficient's size taken as at least 86 μV/K and at most 500.", "A null Seebeck coefficient at one doping is where the Fermi level would lie over 0.5 eV beyond the gap, which wasn't calculated."]}, "run_times": {"this_property": ["r²SCAN+SOC single point with band energies, 3 runs (44 atoms, 24 k-points): from 17 s (bands at 4 k-points) to 72 s (bands at 49 k-points) on 16 vCPUs (AMD EPYC), summing to 2.0 min.", "Gaussian-process model of a hybrid's correction to the bands, 3 runs: 1 to 2 s each on 4 vCPUs (AMD EPYC), summing to 4 s.", "HSE06+SOC single point with band energies, 5 runs (44 atoms, 12 k-points, bands at 6 k-points, light settings): 1.9 to 2.7 min each on 32 vCPUs, summing to 11 min.", "r²SCAN+SOC single point with band energies, 2 runs (44 atoms, 24 k-points): 2.1 min (bands at 43 k-points) and 2.2 min (bands at 42 k-points) on 16 vCPUs (Intel Xeon).", "BoltzTraP2, band interpolation and Boltzmann transport, 3 runs (44 atoms, 19 bands): from 27 s (111 irreducible k-points) to 33 s (56 irreducible k-points) on 4 vCPUs (AMD EPYC), summing to 91 s.", "BoltzTraP2, band interpolation and search for valleys (44 atoms, 19 bands, 32 irreducible k-points): 2 s on 4 vCPUs (AMD EPYC).", "Together these used 7.6 vCPU-hours."]}}